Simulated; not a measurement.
{"formula": "MnPt6Cu", "space_group": "Fm-3m", "property": "optical response and colour of a metal", "method": {"name": "r²SCAN", "program": "dft", "known_error": "In our tests on 21 metals, its reflectance near 633 nm missed the measured one by 4 percentage points in the median, but by 19 to 28 in copper, TiN and AuAl₂, and in an earlier test by 38 in VN."}, "notes": ["The spectrum is that of independent particles, without local fields or spin–orbit coupling. The free electrons' damping isn't calculated, but taken as 0.1 eV. The transitions between bands are smeared by 0.1 eV, and their lifetimes, which would smooth peaks and dips, are left out.", "A reflectance is a flat surface's at normal incidence, and the colour is that of its mirror reflection in daylight. They and ε are means over polarisations. The film is free-standing and has that mean ε, and the sunlight is AM1.5G. The sphere is far smaller than the wavelength, and a value for a range is a mean over photon energy. The dip is the lowest clear local minimum from 390 to 750 nm, and its place is only rough.", "These are the figures of the magnetic order that is given, and can change much with that order. The plasma energy and colour can be far off if the moments are false. Its magnetic order, with its orbitals, has less symmetry than the structure, and so adds to any difference between polarisations. Domains, or warmth, would average that part out.", "The lowest plasmon is taken as the first energy at which ε₁ rises through zero with an ε₂ under 2, or under 5 if that zero is sharp.", "The remaining notes are on the crystal's structure and ground state.", "A non-collinear magnetic order, of which none was calculated, may be lower.", "r²SCAN can give a metal moments that are too large, or that the real one lacks, and can choose the wrong order."], "caution": "The crystal's structure or ground state is in some doubt; see the notes after the results.", "structure": {"cell": {"a": 7.778}, "sites": [["Mn", "4a", 0, 0, 0], ["Pt", "24d", 0, 0.25, 0.25], ["Cu", "4b", 0.5, 0.5, 0.5]], "relaxed_in": "r²SCAN", "starting_structure": "a calculated one from the Materials Project"}, "values": {"unscreened_plasma_energy_of_free_electrons_eV": 5.51, "least_unscreened_plasma_energy_over_polarisations_eV": 5.43, "lowest_plasmon_eV": null, "interband_onset_eV": null, "reflectance_percent": {"450 nm": 67, "550 nm": 65, "633 nm": 65, "650 nm": 66}, "permittivity_at_633_nm": {"ε1": -10, "ε2": 22}, "dip_in_reflectance": {"wavelength_nm": 600, "reflectance_percent": 64}, "interband_ε2": {"0.5 eV": 102, "0.75 eV": 92, "1 eV": 61, "1.25 eV": 36, "1.5 eV": 28, "2 eV": 22, "3 eV": 12, "5 eV": 5.3}, "plasmonic_quality_−ε1/ε2_at_633_nm": 0.46, "colour_CIELAB": {"L*": 85, "a*": 0, "b*": -2, "C*": 2}, "sunlight_absorbed_by_an_opaque_piece_percent": 26, "daylight_through_a_10_nm_film_percent": 17, "absorption_of_a_small_sphere_in_water_um2_per_um3": {"400 to 700 nm": 13, "700 to 1350 nm": 2.8}, "mean_interband_ε2_from_800_to_2500_nm": 60}, "ground_state": {"method": "r²SCAN", "program": "dft", "energy_above_hull_meV_per_atom": 15, "magnetic_order": "antiferromagnetic"}, "notes_on_the_results": {"notes": ["The free electrons' plasma energy is 5.51 eV (5.6 along b, 5.6 along a and 5.4 along c). The mean ε₁ first rises through zero at 5.99 eV, but with an ε₂ of 4.0 that is too damped to count as a plasmon. With such a loss a zero counts only if its width is under a fifth of its energy, and this one's width is 3.45 eV. The mean ε has no plasmon up to 24 eV.", "Up to 8 eV, the mean ε₂ of the transitions between bands has a local peak of 4.7 at 6.2 eV. It is already over 1 at 0.3 eV, the lowest energy that is looked at, so no onset is given.", "At 633 nm, depending on the polarisation, the reflectance runs from 64 to 66%, a contrast of 2 points.", "The absorption of a small sphere of it in water has no strong, clear peak between 0.5 and 5 eV, but rises to 102 μm² per μm³ by 5 eV. The sphere's plasmon needs ε₁ near −3.5 and a small ε₂.", "From 5.99 eV to 6.15 eV, ε₁ is negative for one polarisation and positive for another, and that is the widest of several such stretches. But to count as hyperbolic it has to be larger in size than ε₂ in both, and no such range is 0.05 eV wide. Within that stretch it comes nearest at 6.12 eV, where ε is −0.08 + 4.6i along c and 0.07 + 4.5i along b.", "The remaining notes are on the crystal's structure and ground state.", "Another structure of this formula, one from Alexandria in space group P4/mmm, lies 14 meV per atom below the crystal."]}, "run_times": {"this_property": ["r²SCAN single point with independent-particle optics (16 atoms, 392 k-points, 196-point k-mesh for the optics, 289 bands, k·p interpolation between the k-points, spin-polarised): 2.5 min on 16 vCPUs (AMD EPYC)."]}}